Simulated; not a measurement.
{"formula": "HgIn2S4", "space_group": "Fd-3m", "property": "relaxed structure and ground state", "method": {"name": "vdW-DF-cx", "program": "VASP 6.6.1", "in_general": "The crystal is relaxed with density functional theory in VASP, a plane-wave PAW code, using vdW-DF-cx, a nonlocal van der Waals functional, with spin. DFT starts from a learned potential's guess (PET-MAD or PET-OMat) where that lies near the starting structure, and from the starting structure too where the guess goes far. A few collinear magnetic orders are tried wherever a moment survives, and the relaxation keeps the starting symmetry unless such an order lowers it. All this is at 0 K, for perfectly ordered crystals, without zero-point energy, spin–orbit coupling or a Hubbard U. VASP gives the energies, forces and stresses, and our own optimiser moves the atoms and the cell, with the stress corrected for the finite cutoff."}, "structure": {"origin_choice": 2, "cell": {"a": 10.911}, "sites": [["Hg", "8a", 0.125, 0.125, 0.125], ["In", "16d", 0.5, 0.5, 0.5], ["S", "32e", 0.2599, 0.2599, 0.2599]], "relaxed_in": "vdW-DF-cx", "starting_structure": "a measured one from the Crystallography Open Database", "before_relaxation": {"space_group": "Fd-3m", "origin_choice": 2, "cell": {"a": 10.812}, "sites": [["Hg", "8a", 0.125, 0.125, 0.125], ["In", "16d", 0.5, 0.5, 0.5], ["S", "32e", 0.263, 0.263, 0.263]]}}, "values": {"volume_Å3_per_atom": 23.19, "density_g_per_cm3": 5.71, "formation_energy_eV_per_atom": -0.505, "band_gap_eV": 0.43, "least_direct_gap_eV": 0.69, "magnetic_order": "none"}, "measured": ["Measured at an unlisted temperature: a = 10.812 Å (Hahn and Klingler, Zeitschrift für anorganische und allgemeine Chemie, 1950; COD 9012324). The relaxed volume is 2.8% larger. In the measured cell, the relaxed fractional coordinates put every atom within 0.06 Å of its measured place."], "notes_on_the_results": {"notes": ["Relaxed HgIn₂S₄: space group Fd-3m, 14 atoms in the primitive cell, 23.19 Å³ per atom, 5.71 g/cm³", "Neighbours: Hg has 4 S at 2.55 Å [HgS₄ tetrahedron]. In has 6 S at 2.62 Å [InS₆ octahedron, angles 85 to 95°]. S has 1 Hg at 2.55 Å and 3 In at 2.62 Å. The shortest In–In distance is 3.86 Å.", "Formation energy: −0.505 eV per atom, from β-Hg (space group I4/mmm; vdW-DF-cx puts this form 13 meV per atom lower than α-Hg), tetragonal In (space group I4/mmm) and orthorhombic S₈ (space group Fddd).", "Magnetism: no moments survive from a start with parallel spins.", "Band gap (vdW-DF-cx): 0.43 eV, indirect, from a point near k = (0.56, 0.56, 0) to Γ. The least direct gap is 0.69 eV, at Γ. Here k is in the reciprocal axes of the conventional cell."]}, "run_times": {"this_calculation": ["VASP, vdW-DF-cx single point, 2 runs (14 atoms): 43 s (16 k-points, spin-polarised, light settings) and 1.8 min (4×4×4 k-mesh) on 16 vCPUs (AMD EPYC).", "The learned potential PET-OMat, finite-difference Hessian to precondition DFT's relaxation (14 atoms): 9 s on 4 vCPUs (AMD EPYC).", "VASP, vdW-DF-cx relaxation (14 atoms, 3×3×3 k-mesh, 3 steps): 2.9 min on 16 vCPUs (AMD EPYC).", "VASP, vdW-DF-cx single point with band energies (14 atoms, 4×4×4 k-mesh, bands at 42 k-points): 4.5 min on 16 vCPUs (AMD EPYC).", "Together these used 2.6 vCPU-hours."]}}